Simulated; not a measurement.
{"formula": "CaCuAuGa2", "space_group": "I-4m2", "property": "orbital make-up of the electronic states", "method": {"name": "r²SCAN, with Löwdin's projections of the states", "program": "our DFT code", "known_error": "In our tests on 61 crystals, our DFT code and VASP agreed within 0.05 eV on a centre and 1 point on a share nine times in ten, but another choice of orbitals often changes a share by 10 to 60% of itself, and typically moves a centre by 0.1 eV, or by 0.3 for an early metal's d and 0.7 for a metal's p."}, "notes": ["Our DFT code projects the states on free atoms' orbitals, made orthogonal by Löwdin's method, and our own script averages over energy, so counts and shares are approximate.", "A shell's centre is the mean energy of the middle 80% of its filled states, over all its element's atoms, and its marks are the means around their 10% and 90% points. Its count includes its share of the bonds, so a formally empty shell has one too.", "Energies are from the Fermi level, and states are counted down to −12 eV, or −17 for Ga 4s and Ga 4p. A shell may have gaps between its marks, so its centre is a mean and needn't be a level. Weight in a distant band can pull a mark far out, and the centre too.", "Densities of states are of both spins, and are converged to about 5%, except beside narrow peaks and in dips. Those at the Fermi level are averaged over about 0.1 eV, so beside a steep edge they take in its tail.", "The rest of the states lies in shells that aren't named, such as most elements' outer s, or in no orbital, as between the atoms. Most metals' empty p shells aren't projected on, so their neighbours' counts and shares take in part of that weight.", "The empty d shell of Ca is projected on for the shares, and not for the counts.", "The d shell of Ca is wide enough to take in part of the neighbours' states, so its weight at the Fermi level can be too high.", "These states are calculated without spin–orbit coupling, which would split Au 5d."], "values": {"filled_shells": {"Cu 3d": {"electrons_per_atom": 9.7, "centre_eV": -3.04, "lower_mark_eV": -3.7, "upper_mark_eV": -2.4}, "Au 5d": {"electrons_per_atom": 9.6, "centre_eV": -5.25, "lower_mark_eV": -6.3, "upper_mark_eV": -3.6}, "Ga 4s": {"electrons_per_atom": 1.4, "centre_eV": -6.65, "lower_mark_eV": -9.0, "upper_mark_eV": -1.6}, "Ga 4p": {"electrons_per_atom": 2.7, "centre_eV": -2.86, "lower_mark_eV": -6.6, "upper_mark_eV": -0.4}}, "states_at_the_fermi_level_per_eV_per_atom": 0.42, "mean_states_per_eV_per_atom_in_ranges_from_the_fermi_level": {"−1.5 to 0 eV": 0.44, "−0.3 to 0 eV": 0.45, "0 to 0.3 eV": 0.4, "0 to 1.5 eV": 0.34}, "shares_at_the_fermi_level_percent": {"Ga 4p": 52, "Ca 3d": 20, "Cu 3d": 6, "Au 5d": 6, "Ga 4s": 6, "the rest": 11}, "states_at_the_fermi_level_per_eV_per_atom_of_its_element": {"Ca 3d": 0.42, "Cu 3d": 0.13, "Au 5d": 0.12, "Ga 4s": 0.059, "Ga 4p": 0.54}}, "structure": {"cell": {"a": 4.284, "c": 10.34}, "sites": [["Ca", "2a", 0, 0, 0], ["Cu", "2c", 0, 0.5, 0.25], ["Au", "2d", 0, 0.5, 0.75], ["Ga", "4e", 0, 0, 0.3786]], "relaxed_in": "r²SCAN", "starting_structure": "a calculated one from the Alexandria database"}, "ground_state": {"method": "r²SCAN", "program": "our DFT code", "energy_above_hull_meV_per_atom": 77, "magnetic_order": "none"}, "notes_on_the_results": {"notes": ["Within 1.5 eV of the Fermi level the density of states, per eV and atom and averaged over about 0.1 eV, is highest (0.65) at the lower end of that range. Within 1.5 eV of the Fermi level it is lowest (0.28) at the upper end of that range."]}, "run_times": {"this_property": ["Our DFT code, r²SCAN single point with density of states, 2 runs (5 atoms, 9×9×9 k-mesh, 17×17×17 k-mesh for the density of states): 60 to 77 s each on 4 vCPUs.", "Of these, the runs added for the analysis of the shells (methods run: r²SCAN) used 5.1 vCPU-minutes.", "Of these, the runs added for the analysis of the Fermi level (methods run: r²SCAN) used 4.0 vCPU-minutes.", "A calculation may also rest on runs that weren't added for it."]}}